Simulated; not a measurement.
{"film": "amorphous In–Ga–Zn oxide (In:Ga:Zn = 5:1:3)", "defect": "a doubly ionised oxygen vacancy", "series": "Oxygen vacancies in whole cells of amorphous In–Ga–Zn oxides, from film to film", "method": "Plane-wave PAW DFT in our DFT code, at the one k-point (¼, ¼, ¼) and at the film's own fixed lattice. r²SCAN found the structures, with the middle of a smooth cutoff at 330 eV in the searches and then at 540 eV. HSE06, DD-PBE0 and HISS are single points at those structures, at 510 eV. DD-PBE0 has 1/ε∞ = 0.255 of exact exchange, by the film's calculated ε∞, and HISS is a double range-separated hybrid. An even number of electrons was relaxed without spin, and then tested for a lower magnetic state in r²SCAN, but not in the hybrids. \"HSE06, relaxed\" has each structure converged again in HSE06. The search alone was at the k-point (½, ½, ½). A site is named by the metals about its O in the perfect film. A vacancy's site is the O's place that is left over when all O are matched to those by the least movement. The vacancy was relaxed at every O, and again with each near O halfway into it. Further starts came from a learned potential, which relaxed nine hard shakes at every O, and annealed the 16 lowest sites for 16 ps at up to 900 K. The neutral vacancy was relaxed at every O and about the lowest ionised forms, with metals drawn together, but had no anneal of its own, which may raise the level. A neutral form counts only if it keeps its electrons, though one that gives them to the conduction band may lie lower. A minimum or a hop wasn't kept if its atoms that move over 0.5 Å (16 or more, for a neutral form) form a chain across the cell, and so join their own images. A glass can relax for good when it's disturbed. So at low or limiting minima the defect was undone and the film relaxed, and any gain of over 0.05 eV was added back there, and at each minimum that is nearer to that film than to the first. That test can miss a gain, so a low site may still owe some of its depth to one. It can also find a gain that a form hadn't taken, which puts that form too high. A vacancy's O was put back in its own place and in other holes, 24 of them for the lowest sites. A minimum's chain across the cell was counted from the first film. But once the search had ended, up to two refused minima of charge +2 were tested further, if they lay over 0.05 eV under the lowest and had no chain as counted from a film that had relaxed for good. Each was kept if it stayed that low after more tests for a gain, and also after allowing for its change against plain vacancies in a cell four times as large. A gain that those tests found was also added back at any kept minimum that is nearer to its film than to every earlier one. The table's energies are r²SCAN single points at 540 eV on the search's structures. An O's lowest minimum may also be one that the search for hops came upon, and the low sites were searched hardest. The cell's lowest were relaxed again at 540 eV. A linear fit of ours, of the hybrids' energies to interatomic distances, then picked any further minima of charge +2 that a hybrid might put under the lowest, and up to three of those were converged too. One was passed over if it lay in another relaxed film, or if its own or a neighbour's undoing showed a gain in r²SCAN, or by that fit one of over half its depth in a hybrid. No value is the fit's. A formation energy has the Fermi level at the same method's conduction edge, with the atoms at rest, counts O from ½O₂ and H from ½H₂, and has Kumagai and Oba's correction for a charge's images, as the mean over the cell's converged structures at that charge. The level is the Fermi level at which the lowest forms that were found at the two charges tie, wherever they lie in the cell. It's counted from that edge, so one in the gap is negative. Lengths, charges and harmonic wavenumbers are r²SCAN's. In, Ga and Zn count as bonded to O within 2.65, 2.35 and 2.5 Å, and to H within 2.45, 2.2 and 2.25. A bond to O is broken or made if it passes that by 0.15 Å on both sides.", "film's_making": "The film is modelled by 6 cubic, periodic and stoichiometric cells of 168 atoms, with no surface and no hydrogen of their own. A learned potential cooled each from a melt, at 10 K/ps from 1,900 to 700 K, at no pressure. 2 more of this film's cells were dropped for beginning to crystallise. r²SCAN relaxed the cells to zero pressure, though a cube keeps a shear stress of about 1 GPa, and aged them: it put a vacancy (neutral, and +2) or a proton at each O, or a hydride beside each metal atom, relaxed, undid that and relaxed again, and kept any form that was over 0.04 eV lower with no O–O or metal–metal bond. A wider search can still find lower ones. A sputtered or ALD film isn't made so, and its structure may differ.", "known_errors": "In six cells of different compositions, r²SCAN's search for the ionised vacancy went on with more starts at every O, about 65% more hops and a longer anneal at 1,000 K, which lowered the lowest site in two, by 0.05 and 0.15 eV (2 and 10% of the long-range barrier). None of those cells was of lowered density. A minimum that is nearer to several relaxed films than to the first takes the greatest of their gains, which may be too much. At the search's own sites every method takes r²SCAN's gain, which the lowest has in about a third of the cells. Some of a site's depth in a hybrid may be a gain of the film's that r²SCAN lacks. The remaining tests were of defects at single sites in such films. Forms in five compositions were relaxed again in cells eight times as large, in r²SCAN at the lower cutoff and with no new search. Some bare vacancies then gave their electrons to the band, and fell by 0.4 to 1.5 eV (30% of r²SCAN's gap or more), so the small cell can hold forms that a film wouldn't. They were all three neutral ones whose filled level lay within 0.3 eV of the conduction edge, three of 13 from there to 0.7, and seven of nine at +1 within 0.6, but none of 13 deeper forms. With electrons kept at the defect, 39 levels moved by 0.05 eV (root mean square; 4% of that gap), and 81 formation energies by 0.06, but 20 others, in which more than five atoms move over 0.5 Å, by 0.18 (15%). At the same structures, 16 r²SCAN levels differed in VASP by 0.04 eV, and 40 formation energies by 0.07 (root mean squares; 3 and 5% of the gap). From each method's conduction edge, 29 levels lay on average 0.57 eV higher in r²SCAN than in the RPA with G₀W₀'s edge, and 0.40 higher in HSE06 (19 and 14% of G₀W₀'s gap). DD-PBE0's and HISS's differed from the RPA's by 2 and 5% of it (root mean squares), though their gaps are 17% wider.", "lab_check": "We found no measured thermodynamic level or formation energy of this defect in an amorphous film, so those and their trends with composition are unchecked. In crystalline ZnO, each method makes the vacancy deep, with no stable +1 charge, as is observed. Its filled level's depth there was 32% (1.0 eV) less than its absorption peak's energy in HSE06, which misses our bar of 0.8 eV, and 9 to 11% less in DD-PBE0 and HISS. With no bar set, 53 neutral vacancies' filled levels in amorphous InGaZnO₄ were compared with the mean optical depths of states in two sorts of transistor, which were put down to vacancies only by comparison with DFT. On average HSE06's were 17 and 31% too shallow, DD-PBE0's 36 and 13% too deep, and HISS's within 15%. HSE06's gap of amorphous InGaZnO₄ is 21% under measured ones, and DD-PBE0's and HISS's are 8 to 9% over.", "cell": {"name": "cell 4", "atoms": "In40 Ga8 Zn24 O96", "side_Å": 13.02, "film's_density_g/cm³": 6.31, "defects_per_cm³": "5e+20"}, "table_in_r²SCAN": {"columns": "the O that was taken out and its metals; after a plain relaxation, the O whose place is vacant, the furthest move of an atom in Å and the energy; and the energy of the lowest minimum that was found with the first O's place vacant. Energies are in eV, over the table's lowest.", "rows": ["72 In3Ga 88 2.0 0.00 0.57", "73 In2GaZn 73 0.5 1.24 1.02", "74 In2GaZn 74 1.2 1.30 1.29", "75 InGa2 75 1.0 2.89 2.89", "76 InZn3 76 1.0 2.22 1.76", "77 InGa2 77 1.0 3.11 3.11", "78 InGaZn2 78 1.2 1.62 1.62", "79 In3Zn 167 2.4 1.65 2.49", "80 In2Zn 80 0.9 1.13 0.27", "81 In2Zn2 81 1.1 2.45 2.21", "82 In3 82 0.7 1.90 1.90", "83 In3Zn 83 0.9 0.84 0.84", "84 In2Zn2 84 0.5 2.66 1.83", "85 In2Zn 85 0.6 0.98 0.87", "86 InGaZn 150 1.9 2.21 none", "87 In2Zn2 87 0.5 3.15 3.15", "88 In4 88 1.3 0.20 0.00", "89 In2Ga 89 1.1 1.98 1.57", "90 In3Zn 143 1.7 1.02 0.84", "91 In3Ga 91 1.0 1.63 1.63", "92 In3 92 0.5 2.53 1.99", "93 In3Zn 93 1.3 1.48 1.45", "94 In2Ga 85 3.2 0.98 2.93", "95 In3Zn 95 1.3 2.00 2.00", "96 In2Zn2 96 0.7 2.59 2.59", "97 In2Zn 97 0.6 2.09 1.91", "98 Zn4 98 1.2 2.44 2.28", "99 GaZn2 99 1.3 0.52 0.47", "100 In4 88 2.6 0.20 none", "101 In2GaZn 101 0.9 1.37 1.33", "102 In4 88 2.3 0.20 1.36", "103 InGaZn 103 0.9 2.36 2.36", "104 In3Zn 83 2.2 1.27 none", "105 In3 88 1.8 0.20 0.85", "106 InGaZn 106 1.2 1.22 1.12", "107 In3Zn 107 1.1 1.21 1.08", "108 In2Zn2 108 1.2 1.64 0.97", "109 In2GaZn 109 0.9 2.28 2.28", "110 In3Zn 110 0.8 1.83 1.83", "111 InGaZn2 111 0.9 1.96 1.67", "112 In2Ga 112 1.0 2.10 1.85", "113 In2Zn2 113 1.0 1.13 1.06", "114 In3Zn 114 0.6 1.27 1.27", "115 In2Zn2 115 0.5 0.89 0.89", "116 In4 88 2.5 0.35 none", "117 In2Zn2 117 1.2 2.16 2.16", "118 In2GaZn 118 0.6 1.55 1.12", "119 In3Zn 119 0.8 2.23 2.23", "120 InGaZn2 120 1.2 2.56 2.20", "121 In4 121 0.8 1.81 1.81", "122 In2Zn2 122 0.4 1.66 1.55", "123 In2GaZn 74 1.3 1.30 1.83", "124 In3 124 0.4 2.20 1.97", "125 In3Zn 88 1.9 0.20 1.28", "126 In2Zn2 126 0.5 2.18 1.76", "127 In2Zn 127 0.8 2.77 2.00", "128 In3Zn 128 0.7 2.65 2.65", "129 InZn3 129 0.8 1.81 1.78", "130 In2Zn2 130 1.0 1.67 1.64", "131 In3Zn 131 0.6 2.36 2.27", "132 In3Zn 132 0.7 2.35 1.91", "133 In3 133 0.8 2.10 2.10", "134 In4 134 0.6 2.13 2.13", "135 InGaZn2 135 0.8 3.05 1.52", "136 In3Zn 107 2.7 1.25 2.38", "137 In2Zn2 137 0.8 2.00 1.62", "138 In2Ga 138 1.0 2.52 2.52", "139 In3 139 0.5 1.87 1.67", "140 In3 140 0.5 1.79 1.43", "141 In3Zn 141 0.7 2.87 2.87", "142 In2GaZn 142 1.1 1.68 1.48", "143 In4 143 1.1 1.02 0.89", "144 GaZn2 144 0.9 1.77 1.77", "145 In3Zn 145 1.3 1.94 1.94", "146 In3Zn 146 0.8 2.14 2.14", "147 In2Zn2 147 0.8 2.25 2.25", "148 In2Zn 88 2.8 0.20 1.63", "149 In2GaZn 149 0.9 2.01 1.91", "150 In2Zn2 74 3.3 1.30 2.21", "151 In2Ga 88 2.0 0.00 1.27", "152 InGaZn2 152 0.9 1.75 1.74", "153 In3Zn 153 1.2 1.02 1.02", "154 In2Zn 154 1.3 1.46 1.46", "155 In3Zn 155 0.5 1.52 1.46", "156 In4 156 0.5 2.56 2.56", "157 In3Zn 157 0.8 2.20 1.86", "158 In2Zn2 158 1.0 2.18 2.18", "159 In2Zn 159 1.0 1.41 1.32", "160 In3Ga 160 0.3 2.15 2.03", "161 Ga2Zn 161 1.0 1.93 1.83", "162 In2GaZn 162 0.8 1.91 1.91", "163 In2Zn2 163 1.2 1.95 1.72", "164 In4 164 0.6 0.83 0.81", "165 In3Ga 165 0.9 1.89 1.10", "166 InGaZn2 166 1.2 2.62 2.62", "167 In3 167 0.5 1.65 1.65"], "after_a_plain_relaxation": {"mean_eV": 1.71, "standard_deviation_eV": 0.74, "mean_by_metals_eV": {"In4": "1.03 at 9 sites", "In3Ga": "1.42 at 4 sites", "In2Zn": "1.43 at 7 sites", "In2Ga": "1.52 at 5 sites", "In2GaZn": "1.63 at 9 sites", "In3Zn": "1.68 at 21 sites", "In3": "1.78 at 8 sites", "InGaZn": "1.93 at 3 sites", "In2Zn2": "1.99 at 16 sites", "InGaZn2": "2.26 at 6 sites"}}}, "cell's_gap_eV": {"r²SCAN": 1.19, "HSE06": 2.26, "DD-PBE0": 3.0, "HISS": 3.17, "HSE06, relaxed": 2.32}, "lowest_at_charge_+2": [{"site": "O 88 (In4)", "its_metals_in_the_perfect_film_(and_how_many_O_each_has)": "In at 2.12 Å (6 O), In at 2.15 Å (5 O), In at 2.27 Å (6 O), In at 2.29 Å (6 O)", "film's_change": {"furthest_move": "O by 1.74 Å", "move_over_0.5_Å": "9 O, 4 In and 1 Zn", "bonds_broken": "5 In–O, 1 Ga–O and 2 Zn–O", "bonds_made": "5 In–O and 1 Zn–O"}, "atoms_within_3.5_Å_xyz": "O 1.83 -0.70 0.02; O -0.21 1.70 -0.96; O -0.77 0.07 1.86; In 1.61 1.50 -0.09; In -2.05 -0.74 0.51; O -0.71 -1.84 -1.18; In -0.66 0.16 -2.31; In 1.11 -0.75 2.08; O -2.57 0.15 -1.37; O 1.74 1.31 2.04; In 1.25 -2.49 -1.35; O 1.33 -0.29 -3.09", "formation_energy_eV": {"r²SCAN": 1.41, "HSE06": 1.6, "DD-PBE0": 2.27, "HISS": 2.61, "HSE06, relaxed": 1.65}, "notes": ["Here or in a minimum beside it the film itself has relaxed for good, for which 0.24 eV, from the search, was added to every method's energy."]}, {"site": "O 88 (In4)", "its_metals_in_the_perfect_film_(and_how_many_O_each_has)": "In at 2.12 Å (6 O), In at 2.15 Å (5 O), In at 2.27 Å (6 O), In at 2.29 Å (6 O)", "film's_change": {"furthest_move": "O by 1.75 Å", "move_over_0.5_Å": "11 O, 4 In and 1 Zn", "bonds_broken": "6 In–O, 1 Ga–O and 5 Zn–O", "bonds_made": "5 In–O and 4 Zn–O"}, "atoms_within_3.5_Å_xyz": "O 1.83 -0.67 -0.01; O -0.78 0.08 1.84; O -0.20 1.74 -1.00; In 1.61 1.53 -0.09; In -2.04 -0.74 0.48; O -0.67 -1.82 -1.21; In -0.64 0.19 -2.34; In 1.09 -0.77 2.05; O -2.55 0.18 -1.38; O 1.73 1.30 2.04; In 1.28 -2.50 -1.38; O 1.35 -0.25 -3.13", "formation_energy_eV": {"r²SCAN": 1.51, "HSE06": 1.68, "DD-PBE0": 2.35, "HISS": 2.66, "HSE06, relaxed": 1.73}, "notes": ["Here or in a minimum beside it the film itself has relaxed for good, for which 0.24 eV, from the search, was added to every method's energy."]}], "lowest_at_charge_0,_from_216_starts": [{"site": "O 82 (In3)", "trapped_electrons": {"of_the_highest_filled_level": "In with 4 O has 21% (and gains 0.71 e), In with 5 O has 10% (and gains 0.32 e)", "closest_of_those_metals": "In–In at 3.15 Å, against 3.79 in the perfect film"}, "film's_change": {"furthest_move": "In by 0.40 Å"}, "atoms_within_3.5_Å_xyz": "In -1.14 -1.07 -0.41; In 0.66 0.58 1.57; In -0.77 1.93 -0.68; O -1.14 0.64 -2.37; O 0.34 2.54 0.90; O 0.14 -2.87 -0.39; O 1.45 1.75 -1.80; O 2.77 0.47 1.05; O 0.44 -1.25 2.75; O 2.19 -0.94 -2.02; In 0.77 0.10 -3.08; O -2.70 1.84 0.20; O -1.38 1.06 2.78; O -2.71 -1.68 0.93", "formation_energy_eV": {"r²SCAN": 2.83, "HSE06": 2.59, "DD-PBE0": 2.61, "HISS": 3.02, "HSE06, relaxed": 2.59}}, {"site": "O 151 (In2Ga)", "trapped_electrons": {"of_the_highest_filled_level": "In with 3 O has 21% (and gains 0.68 e), In with 4 O has 12% (and gains 0.38 e)", "closest_of_those_metals": "In–In at 2.74 Å, against 3.04 in the perfect film"}, "film's_change": {"furthest_move": "Zn by 0.73 Å", "move_over_0.5_Å": "1 Zn, 1 Ga and 1 O", "bonds_broken": "1 In–O and 1 Zn–O", "bonds_made": "1 Zn–O"}, "atoms_within_3.5_Å_xyz": "In -0.97 1.08 -0.96; In 1.31 1.27 0.53; O -0.42 -2.25 -0.87; Ga 1.35 -1.64 -1.24; O 2.02 0.08 -1.56; O -0.09 -1.53 2.17; Ga -0.82 -2.62 0.86; O 0.90 1.11 2.62; Ga -0.57 0.11 2.97; O 2.28 -2.05 0.37; O -2.16 0.65 2.25; O -0.13 -0.48 -3.16; O -2.63 0.36 -1.98; O 0.66 3.21 0.50; O -0.01 2.43 -2.39", "formation_energy_eV": {"r²SCAN": 2.9, "HSE06": 2.56, "DD-PBE0": 2.58, "HISS": 2.8, "HSE06, relaxed": 2.56}}], "level_(+2/0)_from_the_conduction_edge_eV": {"r²SCAN": 0.71, "HSE06": 0.48, "DD-PBE0": 0.15, "HISS": 0.09, "HSE06, relaxed": 0.45}, "methods_agree_on_its_sign": true, "notes": ["The defect was undone at 36 minima of charge +2, and gains of up to 0.24 eV were added back at 11 of all 465.", "At 540 eV, 1 of the search's low minima became the same structure as another, which is counted once."], "run_times": ["rough r²SCAN relaxations of a search, in our DFT code, 79 runs (167 atoms): 120 to 1,029 s each on 8 vCPUs (AMD EPYC, Intel Xeon).", "relaxations with a learned potential, and not DFT, 2 runs (167 atoms): 51 to 72 s each on one shared H100.", "rough r²SCAN relaxations of a search, in our DFT code, 41 runs (167 to 168 atoms): 12 to 57 s each on one H200.", "anneals by molecular dynamics, and relaxations with a learned potential, and not DFT, 2 runs (167 atoms): 337 to 341 s each on one shared H100.", "r²SCAN single points at the search's sites, with the search for lower states, in our DFT code, 7 runs (167 atoms): 9 to 125 s each on one H200.", "r²SCAN relaxation and single point, in our DFT code, 8 runs (167 to 168 atoms): 13 to 15 s each on one H200.", "single points in HSE06, DD-PBE0, HISS, with the search for lower states, in our DFT code, 15 runs (167 to 168 atoms): 37 to 55 s each on one H200.", "HSE06 relaxation and single point, in our DFT code, 8 runs (167 to 168 atoms): 19 to 28 s each on one H200.", "single points in r²SCAN, HSE06, DD-PBE0, HISS, with the search for lower states, in our DFT code (168 atoms): 146 s on one H200.", "single points in HSE06, with the search for lower states, in our DFT code (168 atoms): 41 s on one H200.", "the whole cell's rough r²SCAN force constants, by finite differences, in our DFT code, 12 runs (167 atoms): 126 to 172 s each on one H200.", "r²SCAN saddle search and single point, in our DFT code, 7 runs (167 atoms): 14 to 17 s each on one H200.", "HSE06 saddle search and single point, in our DFT code, 7 runs (167 atoms): 28 to 32 s each on one H200.", "the molecule O₂ in each method, in our DFT code (2 atoms): 43 s on one H200.", "r²SCAN saddle search and single point, in our DFT code, 2 runs (167 atoms): 260 to 341 s each on 8 vCPUs (AMD EPYC).", "single points in HSE06, DD-PBE0, HISS, with the search for lower states, in our DFT code, 2 runs (167 atoms): 42 to 44 s each on one H100.", "HSE06 saddle search and single point, in our DFT code, 2 runs (167 atoms): 34 s each on one H100.", "the whole cell's rough r²SCAN force constants, by finite differences, in our DFT code, 2 runs (167 atoms): 138 to 163 s each on one H100."]}